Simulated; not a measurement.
{"formula": "Sc2ZrSi2", "space_group": "P4/mbm", "property": "relaxed structure and formation energy", "method": {"name": "r²SCAN", "program": "dft", "known_error": "On alloys and other crystals with few anions or none in our tests, it missed measured formation enthalpies by 0.05 eV per atom and volumes by 1.5% on average. Its competing phases and elements may have used any of our builds. Put on one zero, their energies agreed within 0.13 meV per atom in nine of ten, but about one magnetic run in fifty ended in another state."}, "notes": ["A learned potential took the relaxation's first steps, and DFT finished it. No distortion of lower symmetry was looked for, except any that an order of spins or orbitals brings, so the crystal may be unstable against one.", "The hull is built from a list of measured and predicted phases of these elements, in the same method. Most of those were relaxed by a learned potential and then loosely by DFT, which in a few left the potential's cell as it was.", "In our tests the cohesive energies of 22 transition metals missed by 0.4 eV per atom on average, and a compound carries its elements' errors in proportion.", "The states at the Fermi level are averaged over about 0.1 eV.", "The formation energy is relative to hcp Sc (ferromagnetic in r²SCAN, unlike the real metal; the moments lower that metal by about 40 meV per Sc atom), ω-Zr (lower in r²SCAN than its usual form) and diamond Si.", "Our list of phases has no other structure of this formula, so none was compared."], "caution": "Some of these results are doubtful; see the notes after them.", "values": {"formation_energy_eV_per_atom": -0.75, "energy_above_hull_meV_per_atom": 110, "cohesive_energy_eV_per_atom": 5.37, "band_gap_eV": 0.0, "states_at_fermi_level_per_eV_per_atom": 0.71, "unenhanced_sommerfeld_coefficient_mJ_per_K2_per_mol_of_atoms": 1.68, "density_g_per_cm3": 4.11, "volume_Å3_per_atom": 19.16, "magnetic_order": "antiferromagnetic", "kind_of_order_is_decided_in_this_method": true, "net_moment_μB_per_formula_unit": 0.0, "dimensions_of_bonding": 3, "is_polar": false, "nearest_neighbours_Å": {"Si–Si": 2.48, "Sc–Si": 2.78, "Zr–Si": 2.82}, "neighbours": {"Sc": "6 Si (2 at 2.78 and 4 at 2.86 Å), 4 Zr at 3.24 Å and 1 Sc at 3.51 Å", "Zr": "4 Si at 2.82 Å, 8 Sc at 3.24 Å and 2 Zr at 3.78 Å", "Si": "1 Si at 2.48 Å, 6 Sc (2 at 2.78 and 4 at 2.86 Å) and 2 Zr at 2.82 Å"}, "lowest_mixture_of_other_formulas": [{"formula": "Sc5Si3", "space_group": "P6_3/mcm", "share_of_atoms": 0.64, "formation_energy_eV_per_atom": -0.81, "structure_is_from": "the Materials Project"}, {"formula": "Zr3Si2", "space_group": "P4/mbm", "share_of_atoms": 0.2, "formation_energy_eV_per_atom": -0.928, "structure_is_from": "the Materials Project"}, {"formula": "ZrSi", "space_group": "Cmcm", "share_of_atoms": 0.16, "formation_energy_eV_per_atom": -0.98, "structure_is_from": "the Materials Project"}], "energy_above_that_mixture_meV_per_atom": 110}, "structure": {"cell": {"a": 7.116, "c": 3.782}, "sites": [["Sc", "4g", 0.1745, 0.6745, 0], ["Zr", "2b", 0, 0, 0.5], ["Si", "4h", 0.377, 0.877, 0.5]], "relaxed_in": "r²SCAN", "before_relaxation": {"source": "a calculated one from the Alexandria database", "space_group": "P4/mbm", "cell": {"a": 7.139, "c": 3.739}, "sites": [["Sc", "4g", 0.1749, 0.6749, 0], ["Zr", "2b", 0, 0, 0.5], ["Si", "4h", 0.3771, 0.8771, 0.5]]}}, "notes_on_the_results": {"notes": ["DFT often gives a metal weak moments that the real one lacks, so this one's may not be real."]}, "run_times": {"relaxation_and_ground_state": ["The learned potential PET-MAD, first guess at the structure, which DFT may not use (10 atoms): 10 s on 4 vCPUs (AMD EPYC).", "r²SCAN single point, 7 runs (10 atoms): from 10 s (224 k-points, light settings) to 37 s (448 k-points, spin-polarised) on 4 vCPUs (Intel Xeon), summing to 2.5 min.", "r²SCAN single point, 8 runs (spin-polarised): from 18 s (20 atoms, 128 k-points, light settings) to 2.4 min (40 atoms, 4×4×4 k-mesh, light settings) on 16 vCPUs (Intel Xeon), summing to 7.0 min.", "r²SCAN relaxation, 2 runs (10 atoms, spin-polarised): 21 s (448 k-points, 5 steps) and 22 s (192 k-points, 6 steps) on 16 vCPUs (Intel Xeon).", "r²SCAN single point with band energies (10 atoms, 448 k-points, bands at 176 k-points, spin-polarised): 21 s on 16 vCPUs (Intel Xeon).", "Together these used 2.3 vCPU-hours."]}}